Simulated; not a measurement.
{"formula": "Cu2ZnGeS4", "space_group": "I-42m", "property": "point defect", "of": {"defect": "Mg on Cu's site"}, "method": {"name": "r²SCAN supercell at one k-point, searched from several starting structures in PBEsol, corrected for its size, and set against HSE06's band edges", "program": "VASP 6.6.1, with our DFT code for the band edges and the permittivity, and pydefect 0.10.1 for the correction", "known_error": "Twenty donors' levels were 0.15 eV from measured ones on average, but the seven deeper than 0.1 eV were 0.4 off and the worst 1.4; formation energies were 0.5 eV off for Schottky and Frenkel pairs, nearly all in halides, and a like calculation of neutral oxygen vacancies was 0.8 eV off."}, "notes": ["Charges from +1 to −1 were calculated, in a supercell of 48 atoms whose images lie 9.9 Å apart. There, at one mean-value k-point, away from Γ, VASP relaxed nine defect structures with PBEsol, and then, with r²SCAN, the best at each charge that the defect held. A relaxation stops, often at its first step in the second functional, once it is predicted to gain under 4 meV more in the first or 8 meV in the second, and that gain is counted. One that runs out of steps may have up to 50 meV left. The size correction (after Kumagai and Oba) uses a static permittivity of 10.0 to 10.7 by axis.", "Only the nearest neighbours are listed, so longer bonds may be left out.", "The remaining notes are on the crystal's structure and ground state.", "r²SCAN puts Cu's and Ag's filled d levels too high, so such a compound's gap is typically 0.6 to 1.1 eV too narrow, and can close."], "caution": "Some of these results are doubtful; see the notes after them.", "structure": {"cell": {"a": 5.28, "c": 10.626}, "sites": [["Cu", "4d", 0, 0.5, 0.25], ["Zn", "2a", 0, 0, 0], ["Ge", "2b", 0, 0, 0.5], ["S", "8i", 0.2422, 0.2422, 0.373]], "relaxed_in": "r²SCAN", "starting_structure": "a calculated one from the Materials Project"}, "values": {"host_band_gap_eV": 1.64, "stable_charges": [1, 0], "further_charges_may_be_stable": true, "transition_levels": [{"charges": "+1/0", "above_valence_band_eV": null, "below_conduction_band_eV": null}], "formation_energy_with_fermi_level_at_valence_band_top_eV": {"+1": 0.06, "0": null}, "formation_energy_with_fermi_level_in_mid_gap_eV": 0.88, "growth_for_these_energies": {"favours_the_defect": "most", "chemical_potentials_from_elements_at_0_K_eV": {"Mg": -2.77, "Cu": -0.28}, "in_equilibrium_with": ["elemental Ge", "solid ZnS from the Materials Project", "solid Cu₅Ge₂S₇ (structure by analogy)", "solid Mg₂GeS₄ from the Materials Project"]}}, "ground_state": {"method": "r²SCAN", "program": "our DFT code", "energy_above_hull_meV_per_atom": 0, "magnetic_order": "none"}, "notes_on_the_results": {"notes": ["Aligned by the mean electrostatic potential, HSE06's valence-band top lies 0.67 eV below r²SCAN's, and its conduction-band bottom 0.16 eV above r²SCAN's, whose gap is 0.80 eV with the supercell's settings. Unless it is said below, a deep level stays put while those edges move, so its depth changes by that edge's shift.", "The level (+1/0) isn't settled: at a charge of 0, the search for a trapped electron found only one that has at most a quarter of its orbital on any one atom, and whose depth this method can't give. It isn't known whether the defect can turn negative.", "At a charge of +1, it has 4 S at 2.39 Å, where Cu had 4 S at 2.28 Å.", "These further numbers aren't settled. By r²SCAN's own states, at +1, 0 and −1, (+1/0) lies 0.22 eV inside the conduction band. A carrier in a wide orbital is counted from its band edge there, and moves with it from r²SCAN to HSE06. The energy of an electron in a wide orbital depends on the cell. At its one k-point, the perfect crystal's lowest empty level lies 0.58 eV above the conduction-band bottom. At a charge of 0 the search for a trapped electron found one that is bound by 0.10 eV, but only 23% of it lies on its leading atom. The distortion that traps the electron costs 0.42 eV, so that its light would peak at 1.12 eV.", "These numbers aren't settled, and are only for information. With the Fermi level at the valence-band top, the formation energy came out at 1.67 eV or less at a charge of 0 and 3.94 eV at −1. A bound isn't a run's energy, but that of the next charge with a weakly bound carrier added.", "Another form of this crystal is 5 meV per atom lower, so this one may be unstable to a distortion that this supercell can't hold."]}, "run_times": {"this_property": ["Our DFT code, r²SCAN single point (8 atoms, 75 k-points): 4 s on 4 vCPUs (AMD EPYC).", "Our DFT code, HSE06 single point with band energies (8 atoms, 5×5×5 k-mesh, bands at 1 k-point): 28 s on 16 vCPUs (AMD EPYC).", "Our DFT code, r²SCAN single point with band energies (8 atoms, 147 k-points, bands at 4 k-points): 6 s on 4 vCPUs (AMD EPYC).", "Our DFT code, r²SCAN DFPT Γ-point phonons, permittivity and Born charges with their ground state (8 atoms, 245 k-points, 2,400-point non-uniform k-mesh for the field's response in a reduced basis): 9.8 min on 16 vCPUs (AMD EPYC).", "pydefect, finite-size charge corrections, 16 runs: 2 to 4 s each on 4 vCPUs, summing to 45 s.", "Its runs, timed or not, include those on the perfect crystal, and any on an element, but not those behind its hull of competing phases."]}}